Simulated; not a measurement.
{"formula": "ScPdGa4", "space_group": "Cmcm", "property": "plasma frequency and Fermi velocity", "method": {"name": "r²SCAN", "program": "The DFT code and BoltzTraP2 26.3.1", "known_error": "In our tests on 28 metals, its plasma frequencies missed the measured ones by 13% in the median and were mostly too high, most of all in the magnets Fe and FeSn, at 1.7 and 2.6 times the measured."}, "notes": ["BoltzTraP2 interpolated the bands from 2184 irreducible k-points. The sums over the Fermi surface are at 300 K, without spin–orbit coupling. The plasma frequency is Drude's, unscreened. All electrons are taken to have one mean free path λ, which isn't calculated. Correlations that make electrons heavier are left out."], "structure": {"cell": {"a": 4.115, "b": 14.954, "c": 6.644}, "sites": [["Sc", "4c", 0, 0.3747, 0.25], ["Pd", "4c", 0, 0.723, 0.25], ["Ga", "4a", 0, 0, 0], ["Ga", "4c", 0, 0.5577, 0.25], ["Ga", "8f", 0, 0.1741, 0.0474]], "relaxed_in": "r²SCAN", "starting_structure": "a calculated one from the Alexandria database"}, "values": {"plasma_frequency_eV": 4.29, "rms_fermi_velocity_1e5_m_per_s": 6.83, "resistivity_times_mean_free_path_1e-16_ohm_m2": 19.2, "lowest_plasma_frequency_eV": 3.28, "highest_plasma_frequency_eV": 5.39, "resistivity_times_mean_free_path_along_best_axis_1e-16_ohm_m2": 12.3, "resistivity_times_mean_free_path_along_worst_axis_1e-16_ohm_m2": 30.8}, "ground_state": {"method": "r²SCAN", "program": "dft", "energy_above_hull_meV_per_atom": 40, "magnetic_order": "none"}, "notes_on_the_results": {"notes": ["The plasma frequency is 5.39 eV along a, 3.93 along c and 3.28 along b, with a root mean square of 4.29. On their own k-mesh, these sums have 0.26 states per eV and atom at the Fermi level.", "The resistivity times λ is 12.3 × 10⁻¹⁶ Ω m² along a, 23.4 along c and 30.8 along b, with a harmonic mean of 19.2.", "The remaining notes are on the crystal's structure and ground state.", "The crystal's relaxation began in space group P2_1/m with 12 atoms in the primitive cell, and ended within 0.03 Å of the higher symmetry of space group Cmcm."]}, "run_times": {"this_property": ["r²SCAN single point with band energies, 8 runs (12 atoms, 224 k-points): from 15 s (bands at 113 k-points) to 50 s (bands at 1,092 k-points) on 16 vCPUs (AMD EPYC), summing to 3.6 min.", "BoltzTraP2, band interpolation and Boltzmann transport, 4 runs (12 atoms, 6 bands): from 5 s (113 irreducible k-points) to 22 s (2,184 irreducible k-points) on 4 vCPUs (Intel Xeon), summing to 41 s.", "Together these used 60 vCPU-minutes."]}}